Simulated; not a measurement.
{"formula": "TiOBr", "space_group": "Pmmn", "property": "electronic permittivity and Born charges", "method": {"name": "HSE06 perturbation theory, with the ions held, on the structure from r²SCAN+U+rVV10 (U = 1.4 eV on Ti), in its magnetic order and averaged over that order's domains", "program": "dft", "known_error": "In our tests of HSE06 on 15 magnetic insulators, beside four in which it gave no value or didn't finish, the electronic permittivity was typically 6% from the measured one, and no crystal's mean error was much over 10%, except in two compounds of Eu, whose values were 20 and 51% too high, but no tested crystal was made of layers or chains."}, "notes": ["The indices and the reflectance, at normal incidence, hold well below the gap and above the vibrations, and the polarisability is by Clausius and Mossotti's relation. A single permittivity is a mean over directions, and the single index and the reflectance follow from the mean electronic permittivity. The principal indices are listed lowest first, and the birefringence is their spread.", "Tensors have x along a and y in the plane of a and b, and a Born tensor is that of the atom at its site's listed position, with a row for each direction of the field.", "The structure's stability wasn't tested in HSE06.", "The remaining notes are on the crystal's structure and ground state.", "r²SCAN+U+rVV10 can choose the wrong magnetic order, or give one to a crystal that really has none.", "A U can give moments to a compound with one d electron that really has none, as it does the metal SrVO₃, and VO₂, whose ions really pair."], "caution": "Some of these results are doubtful; see the notes after them.", "values": {"electronic_permittivity": 4.1, "refractive_index": 2.02, "principal_refractive_indices": [1.94, 2.029, 2.102], "birefringence": 0.162, "reflectance_below_the_gap": 0.115, "electronic_polarisability_Å3_per_formula_unit": 6.86, "electronic_permittivity_tensor": [[4.42, 0, 0], [0, 4.12, 0], [0, 0, 3.76]], "born_charges_e": [{"site": "Ti", "mean": 3.6, "tensor": [[3.52, 0, 0], [0, 4.86, 0], [0, 0, 2.41]]}, {"site": "O", "mean": -2.69, "tensor": [[-2.13, 0, 0], [0, -4.45, 0], [0, 0, -1.49]]}, {"site": "Br", "mean": -0.91, "tensor": [[-1.39, 0, 0], [0, -0.41, 0], [0, 0, -0.92]]}]}, "structure": {"origin_choice": 2, "cell": {"a": 3.522, "b": 3.777, "c": 8.505}, "sites": [["Ti", "2a", 0.25, 0.25, 0.1106], ["O", "2b", 0.25, 0.75, 0.0495], ["Br", "2b", 0.25, 0.75, 0.6706]], "relaxed_in": "r²SCAN+U+rVV10 (U = 1.4 eV on Ti)", "starting_structure": "a measured one from the Crystallography Open Database"}, "ground_state": {"method": "r²SCAN+U+rVV10", "program": "dft", "energy_above_hull_meV_per_atom": 0, "magnetic_order": "antiferromagnetic"}, "notes_on_the_results": {"notes": ["Light that passes straight through the layers has indices of 2.029 and 2.102, which differ by 0.072.", "Where the gap without exact exchange is narrow or closed, as it is here, HSE06's electronic permittivity can be far off."]}, "run_times": {"this_property": ["HSE06 single point (12 atoms, 36 k-points, spin-polarised): 9.9 min on 16 vCPUs (AMD EPYC).", "HSE06 DFPT permittivity and Born charges with their ground state (12 atoms, 36 k-points, further k-points of its own for the field's response, spin-polarised): 4.9 min on 32 vCPUs (AMD EPYC).", "Together these used 5.3 vCPU-hours."]}}